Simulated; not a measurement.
{"formula": "KCuF5", "space_group": "Imma", "property": "effective masses", "method": {"name": "r²SCAN without spin–orbit coupling or phonons, as the bare bands' conductivity masses, averaged over each edge's carriers at 300 K", "program": "The DFT code and BoltzTraP2 26.3.1", "known_error": "We have no test on magnets, whose masses depend strongly on the functional."}, "notes": ["A carrier's mass is the harmonic mean over directions.", "The distance to the next band is the least at one k-point, among the states within 0.1 eV of the edge.", "The moments are held in their order, which a real crystal may have lost at 300 K. Another order, even of nearly the same energy, can halve or double a heavy mass.", "Coordinates of k are in the reciprocal axes of the conventional cell.", "The remaining notes are on the crystal's structure and ground state.", "r²SCAN can choose the wrong magnetic order, or give one to a crystal that really has none."], "caution": "Some of these results are doubtful; see the notes after them.", "values": {"electron_mass_mₑ": 0.94, "electron_masses_by_direction_mₑ": {"along b": 0.32, "along a": 31, "along c": 32}, "electron_density_of_states_mass_mₑ": 7.2, "effective_density_of_conduction_states_at_300_K_per_cm3": 4.9e+20, "conduction_bottom_at": "near k = (0.04, 0.53, 0.01)", "distance_to_the_next_conduction_band_of_its_spin_eV": 0.04, "hole_mass_mₑ": 0.87, "hole_masses_by_direction_mₑ": {"along b": 0.31, "along c": 8.7, "along a": 8.8}, "hole_density_of_states_mass_mₑ": 7.7, "effective_density_of_valence_states_at_300_K_per_cm3": 5.4e+20, "valence_top_at": "near k = (0.43, 0.5, 0.5)", "distance_to_the_next_valence_band_of_its_spin_eV": 0.0}, "structure": {"cell": {"a": 7.479, "b": 7.638, "c": 7.424}, "sites": [["K", "4e", 0, 0.25, 0.4815], ["Cu", "4a", 0, 0, 0], ["F", "4e", 0, 0.25, 0.0277], ["F", "8f", 0.2354, 0, 0], ["F", "8h", 0, 0.0207, 0.7639]], "relaxed_in": "r²SCAN", "starting_structure": "a calculated one from the Alexandria database"}, "ground_state": {"method": "r²SCAN", "program": "dft", "energy_above_hull_meV_per_atom": 22, "magnetic_order": "antiferromagnetic"}, "notes_on_the_results": {"notes": ["HSE06 puts the conduction bottom at zone-boundary point k = (0, 1, 0), so the electrons' masses may differ from these.", "HSE06 puts the valence top at zone-boundary point k = (0, 1, 0), so the holes' masses may differ from these.", "The gap of these bands, 0.88 eV, is well under HSE06's, 2.37, but HSE06 can overstate the gaps of such compounds, so either may be the nearer.", "The remaining notes are on the crystal's structure and ground state.", "Without a U, the gap in r²SCAN of a compound with moments on an open d shell can be several times too narrow."]}, "run_times": {"this_property": ["r²SCAN single point with band energies, 7 runs (14 atoms, 192 k-points, spin-polarised): from 15 s (bands at 7 k-points) to 88 s (bands at 320 k-points) on 16 vCPUs (Intel Xeon), summing to 4.7 min.", "BoltzTraP2, band interpolation and Boltzmann transport (14 atoms, 10 bands, 591 irreducible k-points): 44 s on 4 vCPUs (AMD EPYC).", "Together these used 78 vCPU-minutes."]}}